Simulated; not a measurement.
{"formula": "Y2IrAu", "space_group": "Fm-3m", "property": "relaxed structure and formation energy", "method": {"name": "r²SCAN", "program": "dft", "known_error": "On alloys and other crystals with few anions or none in our tests, it missed measured formation enthalpies by 0.05 eV per atom and volumes by 1.5% on average. Its competing phases and elements may have used any of our builds. Put on one zero, their energies agreed within 0.13 meV per atom in nine of ten, but about one magnetic run in fifty ended in another state."}, "notes": ["A learned potential took the relaxation's first steps, and DFT finished it. No distortion of lower symmetry was looked for, except any that an order of spins or orbitals brings, so the crystal may be unstable against one.", "The values with spin–orbit coupling rest on a further run, with no atom moved. All the others leave it out.", "The hull is built from a list of measured and predicted phases of these elements, in the same method. Most of those were relaxed by a learned potential and then loosely by DFT, which in a few left the potential's cell as it was.", "In our tests the cohesive energies of 22 transition metals missed by 0.4 eV per atom on average, and a compound carries its elements' errors in proportion.", "The states at the Fermi level are averaged over about 0.1 eV.", "The formation energy is relative to hcp Y (ferromagnetic in r²SCAN, unlike the real metal; the moments lower that metal by about 40 meV per Y atom), fcc Ir and fcc Au.", "The relaxed crystal is itself among the listed phases, one from the Materials Project."], "structure": {"cell": {"a": 6.995}, "sites": [["Y", "8c", 0.25, 0.25, 0.25], ["Ir", "4a", 0, 0, 0], ["Au", "4b", 0.5, 0.5, 0.5]], "relaxed_in": "r²SCAN", "before_relaxation": {"source": "a calculated one from the Materials Project", "space_group": "Fm-3m", "cell": {"a": 7.048}, "sites": [["Y", "8c", 0.25, 0.25, 0.25], ["Ir", "4a", 0, 0, 0], ["Au", "4b", 0.5, 0.5, 0.5]]}}, "values": {"formation_energy_eV_per_atom": -0.882, "energy_above_hull_meV_per_atom": 31, "cohesive_energy_eV_per_atom": 5.58, "band_gap_eV": 0.0, "states_at_fermi_level_per_eV_per_atom": 0.51, "unenhanced_sommerfeld_coefficient_mJ_per_K2_per_mol_of_atoms": 1.19, "density_g_per_cm3": 11.0, "volume_Å3_per_atom": 21.39, "magnetic_order": "none", "formation_energy_with_spin_orbit_eV_per_atom": -0.88, "band_gap_with_spin_orbit_eV": 0.0, "states_at_fermi_level_with_spin_orbit_per_eV_per_atom": 0.46, "dimensions_of_bonding": 3, "is_polar": false, "nearest_neighbours_Å": {"Y–Au": 3.03, "Y–Ir": 3.03}, "neighbours": {"Y": "4 Au at 3.03 Å, 4 Ir at 3.03 Å and 6 Y at 3.50 Å", "Ir": "8 Y at 3.03 Å and 6 Au at 3.50 Å", "Au": "8 Y at 3.03 Å and 6 Ir at 3.50 Å"}, "lowest_mixture_of_other_formulas": [{"formula": "Y4Ir3Au", "space_group": "P4/mmm", "share_of_atoms": 0.667, "formation_energy_eV_per_atom": -0.891, "structure_is_by_analogy": true}, {"formula": "YAu", "space_group": "Cmcm", "share_of_atoms": 0.333, "formation_energy_eV_per_atom": -0.957, "structure_is_from": "the Materials Project"}], "energy_above_that_mixture_meV_per_atom": 31}, "notes_on_the_results": {"notes": ["Another structure of this formula, one from Alexandria in space group P4/mmm, lies 19 meV per atom below the crystal. That structure has a formation energy of −0.901 eV per atom and 21.5 Å³ per atom, and is listed with 4 atoms in its primitive cell. On its own mesh of k-points, that structure's gap is zero in r²SCAN.", "No lower state came from starting with parallel or opposed spins."]}, "run_times": {"relaxation_and_ground_state": ["The learned potential PET-MAD, first guess at the structure, which DFT may not use (4 atoms): 18 s on 4 vCPUs (AMD EPYC).", "r²SCAN single point, 9 runs: from 4 s (4 atoms, 7×7×7 k-mesh, light settings) to 13 s (8 atoms, 256 k-points, spin-polarised, light settings) on 4 vCPUs (AMD EPYC), summing to 61 s.", "r²SCAN relaxation, 2 runs (4 atoms, 4 steps): 7 s (432 k-points) and 15 s (14×14×14 k-mesh) on 4 vCPUs (AMD EPYC).", "r²SCAN single point with band energies (4 atoms, 8×8×8 k-mesh, bands at 96 k-points): 7 s on 4 vCPUs (AMD EPYC).", "r²SCAN single point with density of states (4 atoms, 12×12×12 k-mesh): 10 s on 4 vCPUs (AMD EPYC).", "r²SCAN+SOC single point with density of states (4 atoms, 12×12×12 k-mesh): 10 s on 16 vCPUs (AMD EPYC).", "Together these used 11 vCPU-minutes."]}}